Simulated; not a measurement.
{"material": "amorphous MgO on SiGe₃", "family": "amorphous insulators on silicon, germanium and other cubic channels", "design": {"channel": "SiGe3", "host": "Mg", "guest": null, "share": 0.4, "nitrogen": 0}, "what": "one periodic stack of amorphous MgO and SiGe₃(001), with two interfaces", "formula": "Mg78Ge64O94Si24", "method": "A stack is periodic, with two abrupt interfaces on SiGe₃(001), and has no native oxide, interlayer, hydrogen or fixed charge. The insulator has just enough extra anions to take the electrons of the faces' cut bonds. The channel is an unstrained, ordered cell of eight atoms, and not a random alloy. The insulator was melted and quenched between the faces by the learned potential PET-MAD, with every mass set to 25 u, under restraints that keep the channel whole, its back bonds free of anions, the anions apart and the film unpolarised. Then r²SCAN relaxed it for up to about eight steps at one k-point, with the channel's inner planes held, and lined up the two sides by the potentials at their atoms. The insulator's edges are medians over 6 cells of the glass alone, which PET-MAD quenched and r²SCAN relaxed. They are from PBE0 with 1/ε∞ of exact exchange, in one snapshot of PET-MAD's zero-point and 300 K vibrations. The channel's edges are HSE06's at r²SCAN's lattice, with the valence edge raised as spin–orbit coupling raises r²SCAN's. The code is our DFT code, but for the channel's lattice and spin–orbit shift and the glass's ε∞, which are VASP's.", "check_against_measurements": {"summary": "This method failed its check, against internal photoemission from one group on 12 channels and photoemission from seven groups on silicon. Between channels, a change in the insulator's conduction edge over the channel's valence edge was 0.68 eV off (root mean square), where 0.5 was allowed and predicting no change gives 0.70. A change of insulator was 0.69 eV off for electrons, against 0.64, and 0.87 for holes, against 0.92. Without silica, both were about twice as far off as predicting no change. Against internal photoemission, the conduction edges of insulators other than silica lay 0.5 eV too low on silicon, on average, and 0.5 eV too high on germanium. Barriers for holes were 0.7 eV too high on average, and Al₂O₃'s and HfO₂'s on silicon 0.9 to 2.3 eV too high. Nine of the alloy channels weren't compared, SiGe among them. The channel's gap, which the barrier for electrons subtracts, is unchecked, as are the density, the permittivity and the bonds.", "properties": {}}, "caveats": ["The potential feels no long-range field, and it sets where the ions near the interface end up, and so the interface's dipole. Melting eight pairs again in r²SCAN moved their mean barriers by up to 0.7 eV, and the standard errors leave that out.", "A stack has a gap if r²SCAN gives it over 0.3 eV at its one k-point. The others are averaged in, and the mean is unsound if they are the majority.", "By our own rule, a cell is partly crystallised if its cations' strongest Bragg peak is over half a perfect crystal's. Glassy ones have 0.15 to 0.4 of it, and some lie between.", "The hybrid's gaps of these glasses can miss those of real films by about 2 eV either way. Silica's is 9.9 eV against a measured 8.9 (Afanas'ev and Stesmans, 2000)."], "this_stack": {"electron_barrier_ev": 2.153, "hole_barrier_ev": 2.69, "r2scan_gap_at_one_k_point_ev": 1.178}, "mean_of_all_stacks": {"electron_barrier_ev": 1.862, "hole_barrier_ev": 2.981, "percent_with_a_gap": 100.0}, "partly_crystallised": false, "strongest_bragg_peak_of_the_cations": 0.165, "mean_atom_of_the_channel_faces": {"bonds_to_insulator_anions": 2.062, "bonds_to_insulator_cations": 0.188, "bonds_along_the_face": 0.0, "share_with_under_four_bonds": 0.0}, "largest_force_left_ev_angstrom": 0.117, "quench_ps": 14.7, "structure_from_learned_potential": {"lattice_angstrom": [[11.229, 0.0, 0.0], [0.0, 11.229, 0.0], [0.0, 0.0, 32.191]], "sites_fractional": [["Ge", 0.9919, 0.979, 0.4328], ["Ge", 0.2526, 0.275, 0.441], ["Ge", 0.0227, 0.5236, 0.432], ["Ge", 0.2343, 0.7445, 0.435], ["Ge", 0.5179, 0.0119, 0.4291], ["Ge", 0.7456, 0.2343, 0.4344], ["Ge", 0.4869, 0.4679, 0.4383], ["Ge", 0.7629, 0.7819, 0.435], ["Ge", 0.3615, 0.1269, 0.3951], ["Ge", 0.3796, 0.6219, 0.396], ["Ge", 0.8832, 0.1246, 0.3911], ["Ge", 0.869, 0.6292, 0.3932], ["Si", 0.1333, 0.3838, 0.3907], ["Si", 0.1238, 0.8707, 0.3882], ["Si", 0.6278, 0.3716, 0.3921], ["Si", 0.6304, 0.8786, 0.3871], ["Si", 0.2476, 0.9994, 0.3495], ["Si", 0.2553, 0.5043, 0.3493], ["Si", 0.7544, 0.0036, 0.3478], ["Si", 0.7479, 0.4993, 0.3505], ["Ge", 0.0063, 0.2558, 0.3496], ["Ge", 0.9967, 0.7476, 0.3477], ["Ge", 0.4971, 0.2487, 0.3503], ["Ge", 0.501, 0.7485, 0.3498], ["Ge", 0.1264, 0.1236, 0.3052], ["Ge", 0.3736, 0.3764, 0.3052], ["Ge", 0.1264, 0.6236, 0.3052], ["Ge", 0.3736, 0.8764, 0.3052], ["Ge", 0.6264, 0.1236, 0.3052], ["Ge", 0.8736, 0.3764, 0.3052], ["Ge", 0.6264, 0.6236, 0.3052], ["Ge", 0.8736, 0.8764, 0.3052], ["Ge", 0.0014, 0.9986, 0.2606], ["Ge", 0.2486, 0.2514, 0.2606], ["Ge", 0.0014, 0.4986, 0.2606], ["Ge", 0.2486, 0.7514, 0.2606], ["Ge", 0.5014, 0.9986, 0.2606], ["Ge", 0.7486, 0.2514, 0.2606], ["Ge", 0.5014, 0.4986, 0.2606], ["Ge", 0.7486, 0.7514, 0.2606], ["Ge", 0.3736, 0.1236, 0.217], ["Ge", 0.3736, 0.6236, 0.217], ["Ge", 0.8736, 0.1236, 0.217], ["Ge", 0.8736, 0.6236, 0.217], ["Si", 0.1264, 0.3764, 0.217], ["Si", 0.1264, 0.8764, 0.217], ["Si", 0.6264, 0.3764, 0.217], ["Si", 0.6264, 0.8764, 0.217], ["Si", 0.2486, 0.9986, 0.1744], ["Si", 0.2486, 0.4986, 0.1744], ["Si", 0.7486, 0.9986, 0.1744], ["Si", 0.7486, 0.4986, 0.1744], ["Ge", 0.0014, 0.2514, 0.1744], ["Ge", 0.0014, 0.7514, 0.1744], ["Ge", 0.5014, 0.2514, 0.1744], ["Ge", 0.5014, 0.7514, 0.1744], ["Ge", 0.1264, 0.1236, 0.1308], ["Ge", 0.3736, 0.3764, 0.1308], ["Ge", 0.1264, 0.6236, 0.1308], ["Ge", 0.3736, 0.8764, 0.1308], ["Ge", 0.6264, 0.1236, 0.1308], ["Ge", 0.8736, 0.3764, 0.1308], ["Ge", 0.6264, 0.6236, 0.1308], ["Ge", 0.8736, 0.8764, 0.1308], ["Ge", 0.012, 0.993, 0.0862], ["Ge", 0.2354, 0.2611, 0.0846], ["Ge", 0.993, 0.5084, 0.0857], ["Ge", 0.2523, 0.7462, 0.0832], ["Ge", 0.4987, 0.0049, 0.0875], ["Ge", 0.7473, 0.2515, 0.0858], ["Ge", 0.5053, 0.5021, 0.0844], ["Ge", 0.7529, 0.7459, 0.088], ["Ge", 0.3619, 0.1261, 0.0456], ["Ge", 0.3869, 0.6263, 0.0366], ["Ge", 0.8847, 0.1236, 0.0467], ["Ge", 0.8519, 0.6108, 0.0396], ["Si", 0.1005, 0.3836, 0.0383], ["Si", 0.1352, 0.8731, 0.0386], ["Si", 0.6362, 0.3872, 0.0404], ["Si", 0.6367, 0.8829, 0.0495], ["Si", 0.2861, 0.9769, 0.9986], ["Si", 0.2949, 0.5027, 0.9845], ["Si", 0.7786, 0.9808, 0.0084], ["Si", 0.7513, 0.4417, 0.9782], ["Ge", 0.9822, 0.2491, 0.9972], ["Ge", 0.9739, 0.7634, 0.0024], ["Ge", 0.4743, 0.2743, 0.0058], ["Ge", 0.5187, 0.779, 0.9997], ["O", 0.5819, 0.9867, 0.9004], ["O", 0.496, 0.1859, 0.8304], ["Mg", 0.1802, 0.6121, 0.5178], ["Mg", 0.3538, 0.6479, 0.5723], ["O", 0.8622, 0.8824, 0.9818], ["O", 0.2327, 0.3802, 0.8219], ["Mg", 0.1045, 0.3409, 0.6885], ["O", 0.2027, 0.8609, 0.6426], ["Mg", 0.3117, 0.5387, 0.6926], ["O", 0.2358, 0.406, 0.724], ["O", 0.3579, 0.895, 0.709], ["Mg", 0.9065, 0.5872, 0.5212], ["Mg", 0.7308, 0.0063, 0.5938], ["O", 0.6979, 0.7657, 0.6814], ["O", 0.5021, 0.1949, 0.9571], ["Mg", 0.7195, 0.0193, 0.755], ["Mg", 0.7942, 0.2451, 0.6272], ["O", 0.8296, 0.6198, 0.8142], ["Mg", 0.0131, 0.0503, 0.8461], ["O", 0.7325, 0.1174, 0.8065], ["O", 0.0609, 0.5263, 0.7917], ["O", 0.2044, 0.2087, 0.9018], ["Mg", 0.1154, 0.3151, 0.8626], ["O", 0.8796, 0.0537, 0.7371], ["Mg", 0.7093, 0.6616, 0.9206], ["Mg", 0.149, 0.841, 0.8321], ["Mg", 0.8, 0.8566, 0.528], ["Mg", 0.4607, 0.002, 0.6184], ["Mg", 0.6266, 0.3677, 0.7229], ["Mg", 0.6973, 0.22, 0.9498], ["O", 0.3239, 0.5842, 0.6295], ["Mg", 0.0362, 0.7052, 0.5854], ["Mg", 0.5562, 0.2116, 0.6685], ["O", 0.745, 0.539, 0.5349], ["O", 0.4431, 0.3644, 0.6769], ["O", 0.4752, 0.8356, 0.6364], ["Mg", 0.4587, 0.8822, 0.8821], ["Mg", 0.3608, 0.2721, 0.9222], ["Mg", 0.011, 0.9852, 0.6131], ["Mg", 0.8845, 0.1886, 0.7792], ["Mg", 0.8486, 0.3148, 0.8613], ["Mg", 0.4054, 0.3397, 0.8264], ["Mg", 0.3325, 0.7543, 0.6626], ["O", 0.0751, 0.701, 0.87], ["O", 0.3324, 0.1417, 0.7591], ["O", 0.4663, 0.6401, 0.7012], ["Mg", 0.2154, 0.567, 0.8183], ["O", 0.4441, 0.3756, 0.8848], ["O", 0.098, 0.0977, 0.6524], ["O", 0.4609, 0.901, 0.8228], ["O", 0.0651, 0.0063, 0.4792], ["O", 0.7041, 0.0445, 0.9695], ["O", 0.5753, 0.9427, 0.7373], ["O", 0.2984, 0.5729, 0.9409], ["Mg", 0.1124, 0.1196, 0.5225], ["Mg", 0.8419, 0.794, 0.828], ["O", 0.0539, 0.5284, 0.5512], ["Mg", 0.682, 0.3798, 0.5152], ["O", 0.4312, 0.33, 0.5912], ["Mg", 0.8455, 0.1831, 0.5441], ["Mg", 0.4568, 0.4692, 0.6271], ["Mg", 0.9461, 0.507, 0.6543], ["O", 0.9442, 0.3201, 0.6519], ["O", 0.1335, 0.6267, 0.4557], ["O", 0.1812, 0.2578, 0.4893], ["O", 0.5463, 0.2572, 0.5198], ["O", 0.6011, 0.576, 0.8866], ["O", 0.0129, 0.2381, 0.5509], ["O", 0.4861, 0.7258, 0.5434], ["O", 0.2969, 0.5052, 0.5425], ["Mg", 0.0953, 0.8616, 0.5177], ["Mg", 0.1706, 0.0987, 0.7703], ["O", 0.0266, 0.7106, 0.9527], ["O", 0.2016, 0.6777, 0.7057], ["Mg", 0.8076, 0.7595, 0.6337], ["Mg", 0.4462, 0.0512, 0.723], ["Mg", 0.4327, 0.5416, 0.8971], ["Mg", 0.6355, 0.1111, 0.8581], ["Mg", 0.7212, 0.9052, 0.9266], ["Mg", 0.6073, 0.0998, 0.5039], ["O", 0.2369, 0.0379, 0.9571], ["Mg", 0.6637, 0.5715, 0.8301], ["O", 0.965, 0.4706, 0.7154], ["Mg", 0.5721, 0.7514, 0.5968], ["O", 0.7352, 0.3167, 0.5749], ["O", 0.262, 0.8089, 0.4835], ["O", 0.0706, 0.6026, 0.6339], ["O", 0.7229, 0.8328, 0.5855], ["O", 0.2002, 0.0285, 0.8282], ["Mg", 0.8346, 0.4881, 0.7686], ["O", 0.0433, 0.9942, 0.9028], ["O", 0.7641, 0.847, 0.7771], ["Mg", 0.1304, 0.3724, 0.7714], ["O", 0.9866, 0.4386, 0.8834], ["Mg", 0.6121, 0.6382, 0.5144], ["O", 0.9532, 0.7578, 0.5309], ["Mg", 0.393, 0.7365, 0.8177], ["O", 0.8745, 0.8851, 0.4521], ["Mg", 0.9567, 0.8992, 0.756], ["O", 0.5486, 0.6767, 0.7984], ["O", 0.7101, 0.3996, 0.8333], ["O", 0.7867, 0.2657, 0.4855], ["O", 0.7084, 0.7545, 0.4847], ["O", 0.9624, 0.825, 0.626], ["Mg", 0.4096, 0.8696, 0.5187], ["Mg", 0.726, 0.495, 0.5929], ["Mg", 0.9773, 0.572, 0.8418], ["O", 0.6324, 0.1211, 0.4426], ["Mg", 0.5284, 0.0259, 0.9567], ["O", 0.8147, 0.5505, 0.952], ["Mg", 0.408, 0.3743, 0.5286], ["O", 0.2887, 0.8573, 0.8886], ["O", 0.158, 0.4723, 0.9997], ["Mg", 0.239, 0.8994, 0.5861], ["Mg", 0.0624, 0.6076, 0.7367], ["Mg", 0.6209, 0.3844, 0.8877], ["Mg", 0.0919, 0.1273, 0.9411], ["Mg", 0.9841, 0.8239, 0.9061], ["O", 0.5813, 0.5765, 0.6129], ["O", 0.4975, 0.9724, 0.4809], ["Mg", 0.9814, 0.5457, 0.9327], ["O", 0.6027, 0.7789, 0.9516], ["O", 0.3819, 0.973, 0.566], ["O", 0.6061, 0.1117, 0.6182], ["Mg", 0.8529, 0.3368, 0.7024], ["Mg", 0.0458, 0.2288, 0.6128], ["O", 0.2, 0.7431, 0.5591], ["O", 0.559, 0.1997, 0.7297], ["Mg", 0.3892, 0.3008, 0.7338], ["O", 0.7244, 0.2269, 0.8922], ["O", 0.4974, 0.4029, 0.7721], ["O", 0.6978, 0.5468, 0.731], ["O", 0.5502, 0.4947, 0.4872], ["Mg", 0.074, 0.7547, 0.6676], ["O", 0.8396, 0.3219, 0.9773], ["O", 0.3338, 0.6225, 0.8584], ["Mg", 0.1799, 0.4981, 0.6019], ["O", 0.1779, 0.34, 0.6308], ["O", 0.3861, 0.1109, 0.6624], ["O", 0.9601, 0.7465, 0.7235], ["O", 0.3618, 0.3721, 0.978], ["Mg", 0.2212, 0.0178, 0.8915], ["O", 0.7006, 0.3214, 0.67], ["Mg", 0.6315, 0.2618, 0.7931], ["O", 0.3716, 0.371, 0.4587], ["Mg", 0.386, 0.0621, 0.8111], ["Mg", 0.5342, 0.8238, 0.6944], ["O", 0.4145, 0.9086, 0.9831], ["O", 0.9795, 0.2191, 0.8333], ["O", 0.9631, 0.4666, 0.4775], ["O", 0.2352, 0.7394, 0.7932], ["Mg", 0.06, 0.3755, 0.5194], ["O", 0.7841, 0.3212, 0.7567], ["O", 0.8104, 0.7946, 0.8917], ["O", 0.1205, 0.966, 0.733], ["Mg", 0.5295, 0.5721, 0.752], ["Mg", 0.5898, 0.8436, 0.7861], ["Mg", 0.3317, 0.2647, 0.6368], ["O", 0.1071, 0.9862, 0.5614], ["O", 0.8055, 0.5813, 0.6365], ["Mg", 0.786, 0.7249, 0.7315], ["Mg", 0.5722, 0.2406, 0.5785], ["O", 0.6434, 0.3944, 0.9495], ["O", 0.7464, 0.0358, 0.533], ["O", 0.9841, 0.8967, 0.8182], ["Mg", 0.0162, 0.0909, 0.7048], ["O", 0.8748, 0.1028, 0.6057], ["Mg", 0.2382, 0.0003, 0.6767], ["Mg", 0.6507, 0.599, 0.671], ["O", 0.0603, 0.2277, 0.7429], ["Mg", 0.2325, 0.8202, 0.74], ["Mg", 0.2298, 0.6963, 0.9014]]}, "structure_after_r2scan": {"lattice_angstrom": [[11.229, 0.0, 0.0], [0.0, 11.229, 0.0], [0.0, 0.0, 32.191]], "sites_fractional": [["Ge", 0.9884, 0.973, 0.4325], ["Ge", 0.2507, 0.2708, 0.4394], ["Ge", 0.0203, 0.5183, 0.4305], ["Ge", 0.231, 0.739, 0.4342], ["Ge", 0.5161, 0.007, 0.4287], ["Ge", 0.7414, 0.2284, 0.434], ["Ge", 0.4836, 0.4622, 0.4375], ["Ge", 0.76, 0.7777, 0.4343], ["Ge", 0.3599, 0.1219, 0.3954], ["Ge", 0.3787, 0.6196, 0.3963], ["Ge", 0.8825, 0.1225, 0.3919], ["Ge", 0.8673, 0.6258, 0.3931], ["Si", 0.1321, 0.3808, 0.3898], ["Si", 0.1219, 0.8676, 0.3882], ["Si", 0.6259, 0.3678, 0.3921], ["Si", 0.6292, 0.8764, 0.3868], ["Si", 0.2458, 0.9969, 0.3491], ["Si", 0.2546, 0.503, 0.3487], ["Si", 0.7537, 0.0025, 0.3476], ["Si", 0.7459, 0.4969, 0.3499], ["Ge", 0.0045, 0.2533, 0.3489], ["Ge", 0.9949, 0.7457, 0.3473], ["Ge", 0.495, 0.2456, 0.35], ["Ge", 0.4999, 0.7469, 0.3492], ["Ge", 0.1264, 0.1236, 0.3052], ["Ge", 0.3736, 0.3764, 0.3052], ["Ge", 0.1264, 0.6236, 0.3052], ["Ge", 0.3736, 0.8764, 0.3052], ["Ge", 0.6264, 0.1236, 0.3052], ["Ge", 0.8736, 0.3764, 0.3052], ["Ge", 0.6264, 0.6236, 0.3052], ["Ge", 0.8736, 0.8764, 0.3052], ["Ge", 0.0014, 0.9986, 0.2606], ["Ge", 0.2486, 0.2514, 0.2606], ["Ge", 0.0014, 0.4986, 0.2606], ["Ge", 0.2486, 0.7514, 0.2606], ["Ge", 0.5014, 0.9986, 0.2606], ["Ge", 0.7486, 0.2514, 0.2606], ["Ge", 0.5014, 0.4986, 0.2606], ["Ge", 0.7486, 0.7514, 0.2606], ["Ge", 0.3736, 0.1236, 0.217], ["Ge", 0.3736, 0.6236, 0.217], ["Ge", 0.8736, 0.1236, 0.217], ["Ge", 0.8736, 0.6236, 0.217], ["Si", 0.1264, 0.3764, 0.217], ["Si", 0.1264, 0.8764, 0.217], ["Si", 0.6264, 0.3764, 0.217], ["Si", 0.6264, 0.8764, 0.217], ["Si", 0.2486, 0.9986, 0.1744], ["Si", 0.2486, 0.4986, 0.1744], ["Si", 0.7486, 0.9986, 0.1744], ["Si", 0.7486, 0.4986, 0.1744], ["Ge", 0.0014, 0.2514, 0.1744], ["Ge", 0.0014, 0.7514, 0.1744], ["Ge", 0.5014, 0.2514, 0.1744], ["Ge", 0.5014, 0.7514, 0.1744], ["Ge", 0.1264, 0.1236, 0.1308], ["Ge", 0.3736, 0.3764, 0.1308], ["Ge", 0.1264, 0.6236, 0.1308], ["Ge", 0.3736, 0.8764, 0.1308], ["Ge", 0.6264, 0.1236, 0.1308], ["Ge", 0.8736, 0.3764, 0.1308], ["Ge", 0.6264, 0.6236, 0.1308], ["Ge", 0.8736, 0.8764, 0.1308], ["Ge", 0.0103, 0.9938, 0.0864], ["Ge", 0.2355, 0.2604, 0.085], ["Ge", 0.9917, 0.5089, 0.0862], ["Ge", 0.2523, 0.7467, 0.0837], ["Ge", 0.4975, 0.0055, 0.088], ["Ge", 0.7457, 0.2515, 0.0863], ["Ge", 0.5067, 0.5005, 0.0848], ["Ge", 0.7535, 0.7442, 0.0876], ["Ge", 0.3609, 0.1246, 0.0453], ["Ge", 0.3872, 0.6253, 0.0378], ["Ge", 0.879, 0.1221, 0.047], ["Ge", 0.8517, 0.6086, 0.0379], ["Si", 0.099, 0.3822, 0.0404], ["Si", 0.1316, 0.8716, 0.039], ["Si", 0.6359, 0.3854, 0.0396], ["Si", 0.6335, 0.8815, 0.0506], ["Si", 0.2811, 0.9765, 0.9995], ["Si", 0.2941, 0.5027, 0.9864], ["Si", 0.7727, 0.9776, 0.0087], ["Si", 0.7542, 0.44, 0.9775], ["Ge", 0.9821, 0.2482, 0.9987], ["Ge", 0.9725, 0.7621, 0.002], ["Ge", 0.4722, 0.2731, 0.0059], ["Ge", 0.5146, 0.7777, 0.0019], ["O", 0.5641, 0.9745, 0.901], ["O", 0.478, 0.1755, 0.8321], ["Mg", 0.1739, 0.6014, 0.5168], ["Mg", 0.3476, 0.6334, 0.5715], ["O", 0.8581, 0.8793, 0.9842], ["O", 0.219, 0.3702, 0.8195], ["Mg", 0.1126, 0.2943, 0.6828], ["O", 0.188, 0.854, 0.6413], ["Mg", 0.2867, 0.533, 0.6914], ["O", 0.2284, 0.3847, 0.7187], ["O", 0.3396, 0.8845, 0.7085], ["Mg", 0.9015, 0.5775, 0.5192], ["Mg", 0.7315, 0.9963, 0.5928], ["O", 0.6843, 0.7501, 0.6789], ["O", 0.4963, 0.1935, 0.9571], ["Mg", 0.6865, 0.0373, 0.7501], ["Mg", 0.7998, 0.2378, 0.6264], ["O", 0.8153, 0.6034, 0.8129], ["Mg", 0.0022, 0.0398, 0.8467], ["O", 0.7128, 0.1091, 0.8072], ["O", 0.057, 0.5217, 0.7892], ["O", 0.1941, 0.2046, 0.9015], ["Mg", 0.1008, 0.3037, 0.8602], ["O", 0.8588, 0.0463, 0.7377], ["Mg", 0.6986, 0.6533, 0.9208], ["Mg", 0.1512, 0.8446, 0.8307], ["Mg", 0.7948, 0.8468, 0.5271], ["Mg", 0.4581, 0.9879, 0.6162], ["Mg", 0.6211, 0.3493, 0.7205], ["Mg", 0.6933, 0.2156, 0.9512], ["O", 0.3152, 0.5687, 0.629], ["Mg", 0.0289, 0.6883, 0.5842], ["Mg", 0.5612, 0.189, 0.6679], ["O", 0.7409, 0.5303, 0.5336], ["O", 0.4538, 0.3416, 0.6765], ["O", 0.4608, 0.8218, 0.6356], ["Mg", 0.4398, 0.8717, 0.8811], ["Mg", 0.3492, 0.2688, 0.9228], ["Mg", 0.0115, 0.9705, 0.6138], ["Mg", 0.8648, 0.1754, 0.7812], ["Mg", 0.8339, 0.3035, 0.8612], ["Mg", 0.3904, 0.329, 0.8264], ["Mg", 0.3177, 0.7448, 0.6625], ["O", 0.0546, 0.666, 0.8747], ["O", 0.3234, 0.1287, 0.7567], ["O", 0.4391, 0.6319, 0.7024], ["Mg", 0.2035, 0.5602, 0.8186], ["O", 0.4308, 0.3709, 0.8849], ["O", 0.0922, 0.0923, 0.6559], ["O", 0.4496, 0.8893, 0.8221], ["O", 0.0609, 0.9965, 0.4794], ["O", 0.6957, 0.0373, 0.9696], ["O", 0.5635, 0.9222, 0.7361], ["O", 0.292, 0.5708, 0.9423], ["Mg", 0.1118, 0.1102, 0.5213], ["Mg", 0.8296, 0.776, 0.8292], ["O", 0.0471, 0.5182, 0.5502], ["Mg", 0.6781, 0.3713, 0.5139], ["O", 0.4325, 0.3234, 0.5899], ["Mg", 0.8426, 0.1743, 0.5419], ["Mg", 0.4521, 0.4577, 0.6285], ["Mg", 0.9418, 0.4918, 0.6556], ["O", 0.949, 0.3092, 0.6521], ["O", 0.1304, 0.6209, 0.4546], ["O", 0.1791, 0.2488, 0.4875], ["O", 0.545, 0.2477, 0.5191], ["O", 0.5895, 0.5701, 0.8866], ["O", 0.0095, 0.2282, 0.5486], ["O", 0.4805, 0.7134, 0.5432], ["O", 0.2895, 0.4925, 0.541], ["Mg", 0.0892, 0.8524, 0.5178], ["Mg", 0.1597, 0.0937, 0.7698], ["O", 0.0214, 0.7159, 0.952], ["O", 0.1807, 0.6695, 0.7055], ["Mg", 0.7991, 0.7474, 0.6321], ["Mg", 0.435, 0.0325, 0.7213], ["Mg", 0.4218, 0.5374, 0.8965], ["Mg", 0.6193, 0.1023, 0.859], ["Mg", 0.7067, 0.897, 0.9265], ["Mg", 0.603, 0.0885, 0.504], ["O", 0.2341, 0.0365, 0.9573], ["Mg", 0.6498, 0.5581, 0.8296], ["O", 0.9387, 0.4698, 0.7174], ["Mg", 0.5642, 0.7392, 0.5971], ["O", 0.7348, 0.3073, 0.5745], ["O", 0.2588, 0.8018, 0.4828], ["O", 0.0655, 0.5874, 0.6336], ["O", 0.7139, 0.8225, 0.5845], ["O", 0.19, 0.0251, 0.828], ["Mg", 0.815, 0.4809, 0.764], ["O", 0.0339, 0.9918, 0.9039], ["O", 0.7576, 0.8345, 0.7787], ["Mg", 0.1187, 0.3687, 0.7665], ["O", 0.9695, 0.4224, 0.88], ["Mg", 0.6083, 0.6306, 0.5137], ["O", 0.9476, 0.7473, 0.5295], ["Mg", 0.3847, 0.7242, 0.8146], ["O", 0.87, 0.881, 0.4517], ["Mg", 0.9323, 0.8905, 0.7596], ["O", 0.5385, 0.6631, 0.7962], ["O", 0.6909, 0.3866, 0.835], ["O", 0.7859, 0.2595, 0.4849], ["O", 0.703, 0.7473, 0.4836], ["O", 0.9532, 0.8118, 0.6238], ["Mg", 0.4066, 0.8577, 0.5174], ["Mg", 0.7232, 0.4854, 0.5911], ["Mg", 0.9633, 0.5512, 0.8376], ["O", 0.6301, 0.1149, 0.4431], ["Mg", 0.5166, 0.0238, 0.9563], ["O", 0.8144, 0.5462, 0.9492], ["Mg", 0.4037, 0.3633, 0.5276], ["O", 0.2675, 0.8517, 0.8874], ["O", 0.161, 0.4711, 0.0043], ["Mg", 0.2359, 0.8867, 0.5849], ["Mg", 0.0394, 0.6048, 0.7362], ["Mg", 0.6077, 0.3763, 0.8892], ["Mg", 0.084, 0.1238, 0.9415], ["Mg", 0.9744, 0.8208, 0.9031], ["O", 0.5772, 0.5632, 0.6131], ["O", 0.4948, 0.9623, 0.48], ["Mg", 0.9747, 0.5597, 0.9219], ["O", 0.5974, 0.7689, 0.9544], ["O", 0.3774, 0.9618, 0.5643], ["O", 0.6018, 0.0971, 0.6157], ["Mg", 0.8594, 0.3141, 0.7051], ["Mg", 0.0414, 0.2127, 0.6096], ["O", 0.1941, 0.7315, 0.5583], ["O", 0.5632, 0.17, 0.7295], ["Mg", 0.3814, 0.2869, 0.7317], ["O", 0.7121, 0.2147, 0.8934], ["O", 0.4864, 0.3841, 0.7712], ["O", 0.6772, 0.5307, 0.7283], ["O", 0.5483, 0.4871, 0.4862], ["Mg", 0.0606, 0.7428, 0.6659], ["O", 0.8395, 0.318, 0.9782], ["O", 0.3223, 0.6193, 0.8584], ["Mg", 0.1734, 0.4813, 0.6005], ["O", 0.1811, 0.317, 0.6257], ["O", 0.3829, 0.0951, 0.6606], ["O", 0.9431, 0.7449, 0.7226], ["O", 0.3602, 0.3716, 0.9793], ["Mg", 0.2111, 0.0171, 0.8916], ["O", 0.7077, 0.2937, 0.6717], ["Mg", 0.6187, 0.2593, 0.795], ["O", 0.3696, 0.3648, 0.4581], ["Mg", 0.3757, 0.0517, 0.8095], ["Mg", 0.5194, 0.803, 0.6939], ["O", 0.4074, 0.9038, 0.9846], ["O", 0.9644, 0.2042, 0.8329], ["O", 0.9623, 0.4587, 0.4759], ["O", 0.224, 0.7324, 0.7932], ["Mg", 0.0575, 0.366, 0.5177], ["O", 0.7724, 0.3105, 0.7579], ["O", 0.7983, 0.7863, 0.8924], ["O", 0.1, 0.955, 0.7383], ["Mg", 0.5136, 0.5557, 0.7497], ["Mg", 0.585, 0.8332, 0.7863], ["Mg", 0.3373, 0.2493, 0.6336], ["O", 0.1053, 0.9793, 0.5616], ["O", 0.8046, 0.5688, 0.6347], ["Mg", 0.7709, 0.7247, 0.73], ["Mg", 0.5727, 0.2324, 0.5779], ["O", 0.6428, 0.3912, 0.9503], ["O", 0.7447, 0.0264, 0.5323], ["O", 0.9757, 0.8784, 0.8242], ["Mg", 0.0011, 0.0714, 0.7065], ["O", 0.8771, 0.0928, 0.6052], ["Mg", 0.2332, 0.9919, 0.6744], ["Mg", 0.6541, 0.5813, 0.6692], ["O", 0.0468, 0.2181, 0.7404], ["Mg", 0.2128, 0.8118, 0.7396], ["Mg", 0.2153, 0.6882, 0.902]]}, "definitions": "The barrier for holes is the channel's valence edge less the insulator's, and that for electrons is the insulator's conduction edge less the channel's. By our own rule, the glass's valence edge passes over one filled level for every 20 anions, which in oxides usually puts it 0.2 to 0.7 eV under the highest, and with nitrogen can put it further. Its conduction edge passes over up to as many empty levels that are spread over fewer than ten atoms.", "run_times": ["r²SCAN and HSE06 on the channel's crystal in our DFT code (8 atoms): 227 s on 16 vCPUs (AMD EPYC).", "melt, quench and vibrations of the glass with PET-MAD, 6 runs (132 atoms): 2,167 to 2,276 s each on 4 vCPUs (AMD EPYC).", "r²SCAN relaxation of the glass in our DFT code, 6 runs (132 atoms): 111 to 925 s each on 16 vCPUs (AMD EPYC, Intel Xeon).", "levels of the glass in our DFT code, once with HSE06 and twice with dielectric-dependent PBE0, 6 runs (132 atoms): 323 to 548 s each on 16 vCPUs (AMD EPYC).", "melt and quench of the insulator on the channel with PET-MAD, 10 runs (260 atoms): 792 to 1,871 s each on 16 vCPUs (AMD EPYC, Intel Xeon).", "r²SCAN relaxation of the stack in our DFT code, 10 runs (260 atoms): 180 to 629 s each on 16 vCPUs (AMD EPYC, Intel Xeon)."]}